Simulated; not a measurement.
{"formula": "AgBO2", "space_group": "Cc", "property": "electronic permittivity and Born charges", "method": {"name": "HSE06 perturbation theory, with the ions held, on the structure from r²SCAN", "program": "dft", "known_error": "In our tests of HSE06 on 19 crystals without moments, the electronic permittivity was typically 2% from the measured one, and at worst 35% too low."}, "notes": ["The indices and the reflectance, at normal incidence, hold well below the gap and above the vibrations, and the polarisability is by Clausius and Mossotti's relation. A single permittivity is a mean over directions, and the single index and the reflectance follow from the mean electronic permittivity. The principal indices are listed lowest first, and the birefringence is their spread.", "Tensors have x along a and y in the plane of a and b, and a Born tensor is that of the atom at its site's listed position, with a row for each direction of the field. An element's sites are numbered in the structure's order.", "The structure's stability wasn't tested in HSE06.", "The remaining notes are on the crystal's structure and ground state.", "r²SCAN puts Cu's and Ag's filled d levels too high, so such a compound's gap is typically 0.8 to 1.5 eV too narrow, and can close."], "caution": "The crystal's structure or ground state is in some doubt; see the notes after the results.", "structure": {"cell": {"a": 4.263, "b": 12.31, "c": 4.413, "beta": 99.51}, "sites": [["Ag", "4a", 0, 0.2405, 0], ["B", "4a", 0.1445, 0.0493, 0.6115], ["O", "4a", 0.0832, 0.0366, 0.2938], ["O", "4a", 0.2612, 0.1445, 0.7315]], "relaxed_in": "r²SCAN", "starting_structure": "a calculated one from the Open Quantum Materials Database"}, "values": {"electronic_permittivity": 3.06, "refractive_index": 1.75, "principal_refractive_indices": [1.693, 1.728, 1.826], "birefringence": 0.133, "reflectance_below_the_gap": 0.074, "electronic_polarisability_Å3_per_formula_unit": 5.55, "electronic_permittivity_tensor": [[2.89, 0, 0.1], [0, 2.99, 0], [0.1, 0, 3.31]], "born_charges_e": [{"site": "Ag", "mean": 1.08, "tensor": [[1.09, -0.46, -0.21], [-0.37, 1.09, 0.16], [-0.22, 0.2, 1.06]]}, {"site": "B", "mean": 2.3, "tensor": [[0.76, 0.47, -0.15], [0.81, 3.25, 0.47], [-0.12, -0.19, 2.88]]}, {"site": "O1", "mean": -1.72, "tensor": [[-0.59, 0.25, 0.26], [0.24, -2.03, -0.82], [0.17, -0.65, -2.54]]}, {"site": "O2", "mean": -1.66, "tensor": [[-1.26, -0.19, 0.11], [-0.48, -2.31, -0.5], [0.18, -0.27, -1.41]]}]}, "ground_state": {"method": "r²SCAN", "program": "dft", "energy_above_hull_meV_per_atom": 63, "magnetic_order": "none"}, "notes_on_the_results": {"notes": ["The remaining notes are on the crystal's structure and ground state.", "Another structure of this formula, one from the Materials Project in space group Pbcn, lies 63 meV per atom below the crystal."]}, "run_times": {"this_property": ["HSE06 single point (8 atoms, 40 k-points): 12 s on 16 vCPUs (AMD EPYC).", "HSE06 DFPT permittivity and Born charges with their ground state (8 atoms, 40 k-points, 48-point k-mesh for the field's response in a reduced basis, 448-point k-mesh for the sum of the electric susceptibility, 3×3×3 k-mesh for the exact exchange in that response): 25 min on 32 vCPUs (Intel Xeon).", "Together these used 13 vCPU-hours."]}}